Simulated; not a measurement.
{"formula": "Rh3P2", "space_group": "P-4m2", "property": "Raman spectrum", "method": {"name": "harmonic modes at Γ, from force constants by perturbation theory in r²SCAN", "program": "The DFT code, with our own scripts for the modes and their symmetries", "known_error": "In our tests on 8 metals, half of 23 measured Raman lines were met within 2.1%, but three were 13 to 15% off."}, "notes": ["Only a few kinds of bond are examined in naming a mode's motion, so it may also stretch others.", "The lines' areas aren't calculated.", "The k-points can move a metal's low modes far: in our tests a denser mesh raised one by half in one metal, and made a large imaginary one real in another."], "caution": "Some of these results are doubtful; see the notes after them.", "structure": {"cell": {"a": 3.344, "c": 6.207}, "sites": [["Rh", "1a", 0, 0, 0], ["Rh", "2g", 0, 0.5, 0.3683], ["P", "2g", 0, 0.5, 0.7442]], "relaxed_in": "r²SCAN", "starting_structure": "a calculated one from the Materials Project"}, "values": {"lines_allowed_by_symmetry": 8, "strongest_line_cm-1": null, "strongest_line_percent_of_area": null, "strongest_line_efficiency_1e-9_per_cm_per_sr": null, "total_efficiency_1e-9_per_cm_per_sr": null, "lines": [{"frequency_cm-1": 103, "symmetry": "E", "kinetic_energy_and_motion": "Rh 90%"}, {"frequency_cm-1": 159, "symmetry": "E", "kinetic_energy_and_motion": "P 89%; stretches Rh–P"}, {"frequency_cm-1": 170, "symmetry": "E", "kinetic_energy_and_motion": "Rh 97%"}, {"frequency_cm-1": 225, "symmetry": "A1", "kinetic_energy_and_motion": "Rh 100%"}, {"frequency_cm-1": 234, "symmetry": "B2", "kinetic_energy_and_motion": "Rh 100%"}, {"frequency_cm-1": 313, "symmetry": "E", "kinetic_energy_and_motion": "P 81%, Rh 19%; stretches Rh–P"}, {"frequency_cm-1": 358, "symmetry": "B2", "kinetic_energy_and_motion": "P 83%, Rh 17%; stretches Rh–P"}, {"frequency_cm-1": 414, "symmetry": "A1", "kinetic_energy_and_motion": "P 100%; stretches Rh–P"}], "optical_modes_by_where_symmetry_allows_them": {"Raman": "2A1", "Raman and infrared": "2B2 + 4E"}}, "ground_state": {"method": "r²SCAN", "program": "dft", "energy_above_hull_meV_per_atom": 67, "magnetic_order": "none"}, "notes_on_the_results": {"notes": ["In r²SCAN the crystal has no gap, so any laser would be in resonance.", "Its harmonic spectrum, by frozen waves, has a mode of 51i cm⁻¹ at M, so the crystal may distort at 0 K, and all of this is for the undistorted structure."]}, "run_times": {"this_property": ["r²SCAN DFPT Γ-point phonons with their ground state (5 atoms, 1,210 k-points): 3.6 min on 16 vCPUs (AMD EPYC)."]}}